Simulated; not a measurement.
{"formula": "AgSnGeS4", "space_group": "Imma", "property": "optical response and colour of a metal", "method": {"name": "r²SCAN", "program": "dft", "known_error": "In our tests on 21 metals, its reflectance near 633 nm missed the measured one by 4 percentage points in the median, but by 19 to 28 in copper, TiN and AuAl₂, and in an earlier test by 38 in VN."}, "notes": ["The spectrum is that of independent particles, without local fields or spin–orbit coupling. The free electrons' damping isn't calculated, but taken as 0.1 eV. The transitions between bands are smeared by 0.1 eV, and their lifetimes, which would smooth peaks and dips, are left out.", "A reflectance is a flat surface's at normal incidence, and the colour is that of its mirror reflection in daylight. They and ε are means over polarisations. The film is free-standing and has that mean ε, and the sunlight is AM1.5G. The sphere is far smaller than the wavelength, and a value for a range is a mean over photon energy.", "The lowest plasmon is taken as the first energy at which ε₁ rises through zero with an ε₂ under 2, or under 5 if that zero is sharp. The strongest peak of energy loss can lie far higher. Over 8 eV ε₁ often grazes zero, so the plasmon can be many eV wide, and another zero could have counted. Its energy hasn't been tested against measurement."], "structure": {"cell": {"a": 7.407, "b": 7.668, "c": 10.689}, "sites": [["Ag", "4e", 0, 0.25, 0.6401], ["Sn", "4a", 0, 0, 0], ["Ge", "4c", 0.25, 0.25, 0.25], ["S", "8h", 0, 0.021, 0.2393], ["S", "8i", 0.2364, 0.25, 0.0081]], "relaxed_in": "r²SCAN", "starting_structure": "a calculated one from the Alexandria database"}, "values": {"unscreened_plasma_energy_of_free_electrons_eV": 2.24, "least_unscreened_plasma_energy_over_polarisations_eV": 2.07, "polarisation_of_plasmon_and_onset": "along a", "lowest_plasmon_eV": 16.86, "interband_onset_eV": null, "reflectance_percent": {"450 nm": 28, "550 nm": 28, "633 nm": 27, "650 nm": 27}, "permittivity_at_633_nm": {"ε1": 9.1, "ε2": 3.1}, "interband_ε2": {"0.5 eV": 0.06, "0.75 eV": 2.3, "1 eV": 1.9, "1.25 eV": 0.5, "1.5 eV": 2.0, "2 eV": 3.1, "3 eV": 4.3, "5 eV": 11}, "colour_CIELAB": {"L*": 59, "a*": 0, "b*": -1, "C*": 1}, "sunlight_absorbed_by_an_opaque_piece_percent": 74, "daylight_through_a_10_nm_film_percent": 61, "width_of_hyperbolic_range_eV": 0.0, "absorption_of_a_small_sphere_in_water_um2_per_um3": {"400 to 700 nm": 5.2, "700 to 1350 nm": 2.5}, "mean_interband_ε2_from_800_to_2500_nm": 1.4}, "ground_state": {"method": "r²SCAN", "program": "dft", "energy_above_hull_meV_per_atom": 101, "magnetic_order": "none"}, "notes_on_the_results": {"notes": ["The free electrons' plasma energy is 2.24 eV (2.4 along a, 2.3 along b and 2.1 along c). The plasmon is given for light polarised along a, where the crystal conducts best. That polarisation's ε₁ first rises through zero at 0.75 eV, but with an ε₂ of 3.5 that is too damped to count as a plasmon. With such a loss a zero counts only if its width is under a fifth of its energy, and this one's width is 0.39 eV. The lowest zero that is sharp, or has little loss, is the plasmon at 16.86 eV. By axis, the lowest plasmons are: none under 8 eV (a zero at 0.75 eV is too damped) along a, none under 8 eV (a zero at 0.67 eV is too damped) along b and 0.60 eV along c.", "Up to 8 eV, the mean ε₂ of the transitions between bands has local peaks of 2.8 at 0.9 eV, 13 at 4.5 eV and 13 at 5.3 eV. For light polarised along a, the ε₂ of the transitions between bands is already over 1 at 0.3 eV, the lowest energy that is looked at, so no onset is given. But it falls under 1 higher up. Counting only energies below 5 eV, it stays there longest from 0.32 eV, and that stretch ends at 0.67 eV. A clear window, in which it stays under 1 just above the plasmon, is looked for only where the plasmon lies under 5 eV.", "Between 0.5 and 5 eV, a small sphere of it in water absorbs with its most prominent peak at 0.62 eV, where its cross-section for each volume is 14 μm² per μm³ and ε is −4.6 + 2.8i for the polarisation that absorbs most. By 5 eV that cross-section has risen further, to 33. The sphere's plasmon needs ε₁ near −3.5 and a small ε₂.", "From 5.84 eV to 6.22 eV, ε₁ is negative for one polarisation and positive for another, and that is the widest of several such stretches. But to count as hyperbolic it has to be larger in size than ε₂ in both, and no such range is 0.05 eV wide. Within that stretch it comes nearest at 6.08 eV, where ε is 0.37 + 8.8i along a, −0.72 + 10i along b and −0.97 + 9.3i along c."]}, "run_times": {"this_property": ["r²SCAN single point with independent-particle optics (14 atoms, 192 k-points, 96-point k-mesh for the optics, 159 bands, k·p interpolation between the k-points): 1.8 min on 4 vCPUs (AMD EPYC)."]}}